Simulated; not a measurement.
{"formula": "Hf2PtAl3", "space_group": "R-3m", "property": "electric field gradients and quadrupole couplings", "method": {"name": "r²SCAN", "program": "dft", "known_error": "These runs use the DFT code's usual PAW data, as the ground state did."}, "notes": ["The gradients are for atoms at rest. Vzz is the tensor's principal value of largest size. A coupling is the size of eQVzz/h, for the isotope's tabulated quadrupole moment Q (Stone, IAEA, INDC(NDS)-0833, 2021).", "Spin–orbit coupling is left out, which can move the gradients at and beside Hf and Pt. In our tests it moved some heavy elements' by next to nothing, and Bi's in Bi₂Se₃ by over half.", "We haven't compared a gradient at Pt with measurement, so the known error doesn't cover it.", "The gradients are those of the magnetic state, whose order, uneven filling of the orbitals or slight distortion can give a site a gradient or an asymmetry that the structure's symmetry forbids. Where it makes a site's atoms differ, the largest is given. An NQR line leaves out the hyperfine field of that order, which would split it."], "caution": "Some of these results are doubtful; see the notes after them.", "values": {"sites": {"Hf": {"Vzz_1e21_V_per_m2": -4.5, "asymmetry": 0.0, "isotope": "177Hf", "quadrupole_coupling_size_MHz": 366, "highest_NQR_line_MHz": 78.5}, "Pt": {"Vzz_1e21_V_per_m2": 12.1, "asymmetry": 0.0, "Vzz_axis": "along c"}, "Al": {"Vzz_1e21_V_per_m2": -0.92, "asymmetry": 0.78, "isotope": "27Al", "quadrupole_coupling_size_MHz": 3.25, "highest_NQR_line_MHz": 0.89}}}, "structure": {"cell": {"a": 5.267, "c": 12.598}, "sites": [["Hf", "6c", 0, 0, 0.3742], ["Pt", "3a", 0, 0, 0], ["Al", "9d", 0.5, 0, 0.5]], "relaxed_in": "r²SCAN", "starting_structure": "a calculated one, made by putting other elements into a structure from the Materials Project or the Crystallography Open Database and relaxing it with the learned potential PET-OMat"}, "ground_state": {"method": "r²SCAN", "program": "dft", "energy_above_hull_meV_per_atom": 9, "magnetic_order": "antiferromagnetic", "kind_of_order_is_decided_in_this_method": false}, "notes_on_the_results": {"notes": ["By Löwdin's projections in the DFT code, Pt's d orbitals hold 8.93 electrons, and dxy + dx²−y² − (dxz + dyz)/2 − dz² is −0.04, with z along the axis of Vzz. These counts move charge from anions to cations, so they compare only between sites with like neighbours, and to about 0.03 electron. A positive imbalance makes Vzz more positive, but uneven p orbitals, which aren't counted, often outweigh it.", "The gradient at Pt is what is left of large parts that cancel.", "At Hf and Al, a coarser mesh of k-points may change the gradient by up to a quarter, or by 0.04 × 10²¹ V/m² where it is small.", "The remaining notes are on the crystal's structure and ground state.", "The crystal lies 9 meV per atom above another structure of this formula, one from our own calculations in space group Ama2.", "The magnetic order is undecided, since the lowest states are too close to rank with confidence. Only some starts reach its moments, and DFT often gives such a metal moments that the real one lacks, so this one's may not be real.", "Spin–orbit coupling takes the ground state's density of states at the Fermi level from 0.35 to 0.46 per eV per atom.", "Spin–orbit coupling takes the ground state's largest spin moment from 0.22 to 0.07 μB."]}, "run_times": {"this_property": ["r²SCAN single point with electric field gradients (12 atoms, 864 k-points, spin-polarised): 1.7 min on 4 vCPUs (Intel Xeon).", "r²SCAN single point with electric field gradients on a coarser k-mesh as a check (12 atoms, 500 k-points, spin-polarised): 71 s on 4 vCPUs (Intel Xeon).", "r²SCAN single point, 2 runs (12 atoms, 512 k-points, spin-polarised): 23 to 29 s each on 16 vCPUs (AMD EPYC).", "Together these used 25 vCPU-minutes."]}}